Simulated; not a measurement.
{"formula": "CaAgAuIn", "space_group": "F-43m", "property": "relaxed structure and formation energy", "method": {"name": "r²SCAN", "program": "dft", "known_error": "On alloys and other crystals with few anions or none in our tests, it missed measured formation enthalpies by 0.05 eV per atom and volumes by 1.5% on average. Its competing phases and elements may have used any of our builds. Put on one zero, their energies agreed within 0.13 meV per atom in nine of ten, but about one magnetic run in fifty ended in another state."}, "notes": ["A learned potential took the relaxation's first steps, and DFT finished it. No distortion of lower symmetry was looked for, except any that an order of spins or orbitals brings, so the crystal may be unstable against one.", "The values with spin–orbit coupling rest on a further run, with no atom moved. All the others leave it out.", "The hull is built from a list of measured and predicted phases of these elements, in the same method. Most of those were relaxed by a learned potential and then loosely by DFT, which in a few left the potential's cell as it was.", "In our tests the cohesive energies of 22 transition metals missed by 0.4 eV per atom on average, and a compound carries its elements' errors in proportion.", "The states at the Fermi level are averaged over about 0.1 eV.", "The formation energy is relative to fcc Ca, fcc Ag, fcc Au and tetragonal In.", "Our list of phases has no other structure of this formula, so none was compared."], "structure": {"cell": {"a": 6.981}, "sites": [["Ca", "4a", 0, 0, 0], ["Ag", "4c", 0.25, 0.25, 0.25], ["Au", "4d", 0.75, 0.75, 0.75], ["In", "4b", 0.5, 0.5, 0.5]], "relaxed_in": "r²SCAN", "before_relaxation": {"source": "a calculated one from the Alexandria database", "space_group": "F-43m", "cell": {"a": 7.052}, "sites": [["Ca", "4a", 0, 0, 0], ["Ag", "4c", 0.25, 0.25, 0.25], ["Au", "4d", 0.75, 0.75, 0.75], ["In", "4b", 0.5, 0.5, 0.5]]}}, "values": {"formation_energy_eV_per_atom": -0.487, "energy_above_hull_meV_per_atom": 87, "cohesive_energy_eV_per_atom": 3.18, "band_gap_eV": 0.0, "states_at_fermi_level_per_eV_per_atom": 0.38, "unenhanced_sommerfeld_coefficient_mJ_per_K2_per_mol_of_atoms": 0.89, "density_g_per_cm3": 8.97, "volume_Å3_per_atom": 21.27, "magnetic_order": "none", "formation_energy_with_spin_orbit_eV_per_atom": -0.488, "band_gap_with_spin_orbit_eV": 0.0, "states_at_fermi_level_with_spin_orbit_per_eV_per_atom": 0.38, "dimensions_of_bonding": 3, "is_polar": false, "nearest_neighbours_Å": {"Ag–In": 3.02, "Ca–Ag": 3.02, "Ca–Au": 3.02}, "neighbours": {"Ca": "4 Ag at 3.02 Å, 4 Au at 3.02 Å and 6 In at 3.49 Å", "Ag": "4 Ca at 3.02 Å, 4 In at 3.02 Å and 6 Au at 3.49 Å", "Au": "4 Ca at 3.02 Å, 4 In at 3.02 Å and 6 Ag at 3.49 Å", "In": "4 Ag at 3.02 Å, 4 Au at 3.02 Å and 6 Ca at 3.49 Å"}, "lowest_mixture_of_other_formulas": [{"formula": "CaAuIn", "space_group": "Pnma", "share_of_atoms": 0.75, "formation_energy_eV_per_atom": -0.765, "structure_is_from": "the Materials Project"}, {"formula": "Ag", "share_of_atoms": 0.25}], "energy_above_that_mixture_meV_per_atom": 87}, "notes_on_the_results": {"notes": ["No lower state came from starting with parallel or opposed spins."]}, "run_times": {"relaxation_and_ground_state": ["The learned potential PET-MAD, first guess at the structure, which DFT may not use (4 atoms): 11 s on 4 vCPUs (AMD EPYC).", "r²SCAN single point, 9 runs: from 5 s (4 atoms, 5×5×5 k-mesh, spin-polarised) to 19 s (8 atoms, 256 k-points, spin-polarised, light settings) on 4 vCPUs (AMD EPYC), summing to 83 s.", "r²SCAN relaxation, 2 runs (4 atoms, 4 steps): 9 s (432 k-points) and 23 s (14×14×14 k-mesh) on 4 vCPUs (AMD EPYC).", "r²SCAN single point with band energies (4 atoms, 8×8×8 k-mesh, bands at 96 k-points): 11 s on 4 vCPUs (AMD EPYC).", "r²SCAN single point with density of states (4 atoms, 12×12×12 k-mesh): 13 s on 4 vCPUs (AMD EPYC).", "r²SCAN+SOC single point with density of states (4 atoms, 12×12×12 k-mesh): 13 s on 16 vCPUs (AMD EPYC).", "Together these used 13 vCPU-minutes."]}}